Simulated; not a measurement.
{"formula": "K2Sn(BO3)2", "space_group": "R-3m", "property": "spin–orbit splittings at the band edges", "method": {"name": "r²SCAN with spin–orbit coupling", "program": "dft", "known_error": "In our tests on 11 semiconductors with no atom heavier than tellurium, r²SCAN's split-off energies were typically 5% under the measured ones (in Carrier and Wei, arXiv:cond-mat/0403409), while its gaps are usually too narrow, and its spin splittings have had only one test against measurement (Sakano et al., arXiv:1205.3005)."}, "notes": ["The bands, and so the gap, were made self-consistent with spin–orbit coupling, with no atom moved.", "The crystal has an inversion, which with time reversal keeps every level twofold, so no band's spins are split.", "The remaining notes are on the crystal's structure and ground state.", "The gap in r²SCAN is typically 20 to 30% too narrow, by our tests."], "values": {"r²SCAN_gap_without_the_coupling_eV": 3.17, "r²SCAN_gap_with_the_coupling_eV": 3.17, "valence_top_at": "Γ", "conduction_bottom_at": "Γ", "valence_spin_splitting_meV": 0, "valence_spin_splitting_coefficient_α_eV_Å": 0, "conduction_spin_splitting_meV": 0, "conduction_spin_splitting_coefficient_α_eV_Å": 0}, "structure": {"cell": {"a": 5.203, "c": 17.606}, "sites": [["K", "6c", 0, 0, 0.2075], ["Sn", "3a", 0, 0, 0], ["B", "6c", 0, 0, 0.4005], ["O", "18h", 0.1528, 0.8472, 0.596]], "relaxed_in": "r²SCAN", "starting_structure": "a calculated one, made by putting other elements into a structure from the Materials Project or the Crystallography Open Database and relaxing it with the learned potential PET-OMat"}, "ground_state": {"method": "r²SCAN", "program": "dft", "energy_above_hull_meV_per_atom": 5, "magnetic_order": "none"}, "notes_on_the_results": {"notes": ["Without the coupling, neither edge is a threefold level that lies clear of the other bands, so no split-off energy is given."]}, "run_times": {"this_property": ["r²SCAN+SOC single point with band energies (11 atoms, 108 k-points, with a search for the band edges over many further k-points): 7 s on 16 vCPUs (AMD EPYC)."]}}